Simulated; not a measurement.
{"fragment": "O2", "formula": "O2", "face": "PtSi(011)", "about": "Part of a network of reactions for the thermal atomic layer deposition of PtSi on itself. The slab was cut from the crystal at rev-vdW-DF2's lattice (a = 5.657, b = 3.626, c = 5.967 Å), and is 8.2 Å thick, with its lowest 50% of atoms held and Si outermost. In rev-vdW-DF2 it had the lowest surface energy of 37 endings of 9 low-index faces that aren't polar, each in its smallest cell, at chemical potentials midway between those of the film's equilibria with its two neighbouring solids. In rev-vdW-DF2's tests of this slab with Cl, CO and an adatom, a finer k-mesh than the energies' moved an energy of adsorption by up to 0.02 eV (1.4%), and more held layers by 0.11 eV (9.7%), where the percentages are of those energies' mean size.", "method": "Plane-wave PAW DFT. rev-vdW-DF2 made the structures and vibrations, from starts that learned potentials proposed, and r²SCAN+rVV10, optB88-vdW and RPBE are single points on those structures. optB88-vdW is close kin to rev-vdW-DF2, so their agreement shows little, and RPBE has no dispersion, so it binds large fragments too weakly. A star marks what is adsorbed. Each fragment is alone in its cell on a clean face, where a film that grows is crowded and rough. Energies are electronic, with no zero-point energy unless they say so. The slab is Pt48Si48, with its lowest 48 atoms held, in a cell of 1.58 nm² by 22.5 Å, with a dipole correction. Its k-mesh is 2×2 shifted for structures and 2×2 shifted for energies, which are extrapolated from a Gaussian smearing of 0.2 eV. Each energy had a search for lower electronic states. rev-vdW-DF2's also tested for a magnet, and the other methods have spin only where it found one. Free molecules and solids were relaxed in rev-vdW-DF2 too, in cells and meshes of their own, and each method has one cutoff for them and the slab. Atoms count as bonded within 1.22 times the sum of their covalent radii plus 0.1 Å, and hollows of different stacking aren't told apart. Wavenumbers are with the slab held still, so by the reduced mass the stretch of a bond to one of its atoms is too low, by up to about half where that atom is much the lighter.", "search": "The learned potential PET-MAD relaxed 40 starts, which were made by bringing the free molecule down onto the face, and as that could put its centre on the slab, 24 more that were docked. It then tried 16 changes to the lowest. Another learned potential relaxed 48 more starts. DFT relaxed 2 of the proposed structures.", "known_errors": ["Against 9 binding energies of H, O and small molecules on Ru, Rh and Ir, derived from measurements, the mean absolute error was 0.33 eV (29% of the mean size) in rev-vdW-DF2, 0.49 (43%) in r²SCAN+rVV10, 0.33 (29%) in optB88-vdW and 0.29 (25%) in RPBE. In rev-vdW-DF2, all of them were too strong. RPBE's error is mostly that of NH₃ and two alkanes, which it binds too weakly or not at all. In rev-vdW-DF2, 7 differences between them of over 0.2 eV (0.61 on average) were 25% off, and 100% had the right sign. So rev-vdW-DF2 missed our pass mark (0.2 eV and 25%, with differences under 50% off and 85% right in sign). Trends between faces are barely tested. No measured case had a halogen, a precursor or a large ligand, or was on Mo or a compound.", "A random 75 early fragments were searched again, about three times as hard and from another seed. In rev-vdW-DF2 that found a state over 0.1 eV lower (3% of a mean formation energy) in 6 of them, by at most 0.8 eV. The larger ones among them had had about 50 to 65 starts on PET-MAD, where later ones have 112."], "first_starts_that_became_something_else_on_PET-MAD": {"2 O*": 16}, "outcome": "No minimum was found in which it stays whole. In rev-vdW-DF2 the lowest of its starts relaxed to 2 O*.", "run_times": ["a search for a fragment's poses with the learned potential PET-MAD (98 atoms): 343 s on 16 vCPUs (AMD EPYC).", "relaxations with a learned potential, and not DFT (98 atoms): 6 s on one shared H100.", "rev-vdW-DF2 relaxation of a slab, 3 runs (96 to 98 atoms): 43 to 323 s each on 16 vCPUs (AMD EPYC, Intel Xeon).", "rev-vdW-DF2 single point on a slab, with a search for lower electronic states, 2 runs (96 atoms): 43 to 395 s each on 16 vCPUs (AMD EPYC).", "r²SCAN+rVV10 single point on a slab, with a search for lower electronic states (96 atoms): 204 s on 16 vCPUs (AMD EPYC).", "optB88-vdW single point on a slab, with a search for lower electronic states (96 atoms): 54 s on 16 vCPUs (AMD EPYC).", "RPBE single point on a slab, with a search for lower electronic states (96 atoms): 36 s on 16 vCPUs (AMD EPYC)."]}